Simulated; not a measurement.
{"formula": "InCrBr6", "space_group": "C2", "property": "band gap", "method": {"name": "HSE06, without phonons or spin–orbit coupling", "program": "dft", "known_error": "In our tests on 44 magnetic insulators of 3d metals, HSE06 missed the measured gap, mostly an edge of absorption, by 0.7 eV on average, and was usually too wide."}, "notes": ["Whether the gap is direct is judged in the zone of the magnetic cell, which is twice as large as the crystal's primitive cell and folds its bands.", "Excitations within a partly filled d shell can absorb light far below this gap.", "HSE06 with spin–orbit coupling isn't set up here for magnets.", "Spin–orbit coupling, which is left out, may change this gap.", "The remaining notes are on the crystal's structure and ground state.", "r²SCAN+U+rVV10 can choose the wrong magnetic order, or give one to a crystal that really has none."], "values": {"band_gap_eV": 3.18, "gap_type": "indirect", "least_direct_gap_eV": 3.25, "band_gap_with_spin_orbit_eV": null, "sizes_of_the_largest_moments_within_atomic_spheres_μB": {"Cr": 2.92}}, "structure": {"cell": {"a": 6.56, "b": 11.345, "c": 6.57, "beta": 108.96}, "sites": [["In", "2a", 0, 0, 0], ["Cr", "2a", 0, 0.6669, 0], ["Br", "4c", 0.2268, 0.8242, 0.2419], ["Br", "4c", 0.2345, 0.664, 0.7632], ["Br", "4c", 0.2379, 0.5129, 0.2396]], "relaxed_in": "r²SCAN+U+rVV10 (U = 1 eV on Cr)", "starting_structure": "a calculated one from the Open Quantum Materials Database"}, "ground_state": {"method": "r²SCAN+U+rVV10", "program": "dft", "energy_above_hull_meV_per_atom": 7, "band_gap_eV": 2.26, "magnetic_order": "antiferromagnetic"}, "run_times": {"this_property": ["HSE06 single point with band energies (16 atoms, 24 k-points, bands at 4 k-points, spin-polarised): 85 s on 32 vCPUs (Intel Xeon)."]}}